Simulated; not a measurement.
{"material": "amorphous Si₆₈K₂₂P₁₀ oxide", "family": "silicate glasses and oxynitrides", "design": {"base": "Si", "second": "P", "second_percent": 10, "third": "K", "third_percent": 22, "fourth": null, "fourth_percent": 0, "nitrogen": 0}, "nominal_atomic_percent": {"K": 8.09, "O": 63.24, "P": 3.68, "Si": 25.0}, "method": "One cell of this glass, which learned potentials quenched from the melt and DFT then relaxed. One cell's values scatter about the glass's. Springs kept the hot anions from pairing. So fast a quench leaves more disorder than a real glass has, and the composition may really crystallise or unmix. VASP then calculated the cells in r²SCAN+rVV10 at one k-point, without spin. A cell counts as relaxed if no force is over 0.15 eV/Å. A learned potential proposes how the ions follow a strain or a field, and directions in which it slides are pinned. That can leave one cell's modulus a fifth too high. The moduli are Voigt's averages, an upper bound. Neighbours are counted within 1.32 times the cation's usual distance to its three nearest anions, and their means are over the cations. The mean bond length averages each kind of bond's median. The formation energy is from the elements' crystals and molecules, whose runs had their own cutoff and k-meshes, with no correction. The electrons' responses are plain r²SCAN's. The spectrum is of independent electrons on a finer mesh, with the empty bands raised by HSE06's shift. Tauc's line is fitted where α is 30,000 to 200,000 per cm, and no gap is given where it ends well below the cells' lowest transitions. The index is at 633 nm, from ε∞ in a finite field, with that spectrum's dispersion.", "check_against_measurements": {"summary": "Against measurements on dense films and bulk glasses of oxides and oxynitrides, this method's mean error, and its root-mean-square error in a change, were: density 1% low and 5% (45 cases); Young's modulus 18% low and 21% (29 cases); index 1% high and 3% (34 cases); dielectric constant κ 3% low and 37% (76 cases); Tauc gap 13% low and 23% (31 cases, and 1 with no value). Over amorphous materials of all sorts, they were 1% high and 2% for 50 bond lengths, and 1% high and 13% for 53 coordination numbers. No formation energy or thermal conductivity was compared.", "properties": {"density": {"bar": "met", "least_change_taken_as_resolved": "12%"}, "Young's modulus": {"bar": "missed, with an error in a change of 21% (23% among films), against a bar of 11% and 64% for predicting no change", "least_change_taken_as_resolved": "26%"}, "refractive index": {"bar": "missed, with an error in a change of 4.1% among films, against a bar of 3.5% and 19% for predicting no change", "least_change_taken_as_resolved": "7%"}, "dielectric constant κ": {"bar": "missed, with an error in a change of 37% (45% among films), against a bar of 15% and 90% for predicting no change", "least_change_taken_as_resolved": "45%"}, "Tauc gap": {"bar": "missed, with an error in a change of 23%, against a bar of 9% and 39% for predicting no change", "least_change_taken_as_resolved": "26%"}, "mean bond length": {"bar": "missed, with an error in a change of 2.7% among films, against a bar of 2% and 22% for predicting no change", "least_change_taken_as_resolved": "4%"}, "mean coordination number": {"bar": "missed, with an error in a change of 13% (15% among films), against a bar of 10% and 69% for predicting no change", "least_change_taken_as_resolved": "17%"}}}, "atoms_in_the_cell": {"K": 8, "O": 64, "P": 4, "Si": 25}, "density_g_per_cm3": 2.317, "youngs_modulus_gpa": 47.142, "mean_coordination": 4.514, "mean_bond_length_angstrom": 2.02, "formation_energy_ev_per_atom": -2.817, "static_dielectric_constant": 5.349, "refractive_index": 1.478, "tauc_gap_ev": 6.572, "bulk_modulus_gpa": 30.39, "shear_modulus_gpa": 18.986, "electronic_dielectric_constant": 2.16, "hse06_gap_between_levels_at_gamma_ev": 5.585, "failures": [], "structure_from_the_learned_potential": {"cubic_cell_side_angstrom": 11.608, "positions_angstrom": {"K": [[6.343, 7.934, 5.304], [4.024, 7.028, 8.47], [3.282, 2.565, 9.292], [10.756, 6.377, 9.977], [2.121, 9.54, 10.7], [5.183, 6.451, 0.897], [3.038, 4.745, 4.627], [1.573, 0.09, 6.705]], "O": [[8.112, 8.812, 1.38], [7.179, 10.224, 3.291], [9.294, 10.047, 7.91], [8.369, 8.082, 9.478], [9.993, 9.463, 3.261], [0.397, 2.58, 0.202], [1.716, 8.32, 4.179], [4.525, 1.916, 0.619], [1.345, 6.779, 6.379], [8.204, 5.81, 8.539], [1.245, 7.667, 9.049], [11.22, 4.273, 7.364], [6.485, 10.794, 5.848], [9.033, 4.8, 3.312], [7.953, 3.386, 9.506], [5.78, 9.222, 1.49], [8.633, 11.169, 1.275], [6.389, 0.978, 4.094], [3.368, 8.611, 2.023], [0.98, 2.223, 7.944], [5.057, 0.259, 10.263], [8.723, 7.277, 3.544], [9.773, 5.748, 5.658], [10.915, 8.245, 7.394], [4.408, 10.662, 3.333], [8.34, 2.383, 3.597], [8.713, 3.736, 6.984], [1.12, 9.938, 2.24], [1.209, 0.877, 1.731], [4.517, 9.252, 9.846], [11.192, 6.221, 3.509], [6.953, 10.366, 9.221], [3.909, 1.767, 3.193], [10.96, 0.242, 0.264], [1.257, 7.293, 1.764], [3.732, 4.185, 1.941], [8.85, 1.322, 10.829], [10.586, 2.971, 2.299], [1.617, 0.628, 10.821], [6.497, 7.548, 7.849], [3.843, 7.393, 5.504], [9.717, 3.743, 11.44], [4.793, 11.01, 7.853], [10.717, 10.143, 5.817], [8.812, 8.507, 5.958], [2.136, 0.071, 4.027], [10.294, 7.484, 1.431], [6.064, 3.035, 2.452], [6.267, 3.437, 5.074], [6.45, 6.528, 10.207], [11.533, 5.137, 1.059], [11.233, 0.033, 3.722], [10.42, 3.302, 4.974], [10.435, 2.625, 9.128], [3.809, 10.946, 0.824], [0.758, 4.218, 9.564], [4.099, 0.381, 5.564], [1.884, 9.045, 6.745], [8.821, 11.491, 4.753], [9.298, 10.355, 10.455], [3.971, 3.38, 6.588], [6.314, 11.552, 1.012], [5.986, 1.609, 6.95], [6.241, 4.151, 7.645]], "P": [[9.857, 9.17, 6.738], [7.223, 7.012, 9.029], [0.167, 3.312, 8.543], [0.689, 1.049, 0.267]], "Si": [[1.867, 8.535, 2.61], [4.477, 2.82, 2.015], [0.942, 7.901, 7.542], [9.358, 11.565, 11.533], [7.194, 10.226, 1.628], [9.66, 6.078, 4.082], [7.238, 11.273, 4.486], [10.952, 3.639, 0.871], [4.387, 9.876, 1.909], [3.748, 0.385, 3.988], [5.371, 0.164, 6.57], [5.296, 10.497, 9.337], [4.956, 0.396, 0.259], [9.237, 8.321, 2.381], [6.741, 2.537, 3.813], [9.62, 3.309, 3.55], [5.509, 3.15, 6.538], [1.006, 11.404, 2.929], [9.24, 2.756, 10.221], [11.48, 6.498, 1.936], [10.049, 4.249, 6.256], [8.4, 9.711, 9.272], [2.372, 7.878, 5.619], [10.12, 10.648, 4.339], [7.743, 4.276, 8.168]]}}, "structure_relaxed_by_dft": {"cubic_cell_side_angstrom": 11.573, "positions_angstrom": {"K": [[6.319, 7.937, 5.268], [4.022, 7.028, 8.434], [3.318, 2.563, 9.345], [10.667, 6.427, 9.993], [2.122, 9.483, 10.704], [5.275, 6.433, 0.906], [2.861, 4.656, 4.648], [1.587, 0.117, 6.768]], "O": [[8.097, 8.79, 1.335], [7.17, 10.177, 3.283], [9.235, 10.028, 7.845], [8.352, 8.063, 9.433], [9.969, 9.423, 3.241], [0.417, 2.561, 0.161], [1.688, 8.318, 4.183], [4.475, 1.922, 0.627], [1.316, 6.759, 6.372], [8.178, 5.805, 8.473], [1.239, 7.639, 9.056], [11.205, 4.224, 7.305], [6.466, 10.75, 5.843], [9.011, 4.769, 3.274], [7.909, 3.391, 9.48], [5.771, 9.194, 1.476], [8.619, 11.142, 1.271], [6.355, 0.968, 4.085], [3.37, 8.573, 2.043], [1.037, 2.263, 8.02], [5.033, 0.273, 10.241], [8.683, 7.244, 3.496], [9.728, 5.713, 5.63], [10.883, 8.256, 7.405], [4.409, 10.62, 3.346], [8.31, 2.353, 3.53], [8.68, 3.702, 6.962], [1.118, 9.909, 2.216], [1.231, 0.886, 1.713], [4.516, 9.215, 9.858], [11.161, 6.196, 3.495], [6.937, 10.358, 9.216], [3.885, 1.756, 3.201], [10.95, 0.241, 0.263], [1.27, 7.265, 1.762], [3.654, 4.177, 1.972], [8.829, 1.308, 10.778], [10.587, 2.939, 2.273], [1.64, 0.6, 10.775], [6.491, 7.569, 7.807], [3.823, 7.354, 5.495], [9.686, 3.728, 11.407], [4.769, 10.97, 7.85], [10.694, 10.112, 5.783], [8.818, 8.452, 5.912], [2.119, 0.057, 4.028], [10.277, 7.455, 1.401], [6.017, 3.033, 2.437], [6.268, 3.415, 5.058], [6.442, 6.507, 10.141], [11.526, 5.112, 1.044], [11.181, 0.055, 3.672], [10.38, 3.26, 4.941], [10.396, 2.633, 9.085], [3.79, 10.917, 0.843], [0.671, 4.299, 9.554], [4.083, 0.372, 5.57], [1.893, 9.018, 6.754], [8.792, 11.464, 4.743], [9.31, 10.318, 10.407], [3.938, 3.331, 6.541], [6.297, 11.535, 1.017], [5.982, 1.601, 6.941], [6.2, 4.15, 7.609]], "P": [[9.835, 9.143, 6.701], [7.212, 7.006, 8.973], [0.164, 3.341, 8.542], [0.715, 1.037, 0.249]], "Si": [[1.864, 8.51, 2.614], [4.423, 2.821, 2.024], [0.935, 7.878, 7.547], [9.354, 11.527, 11.493], [7.179, 10.2, 1.617], [9.621, 6.054, 4.056], [7.211, 11.231, 4.476], [10.944, 3.617, 0.845], [4.381, 9.84, 1.918], [3.731, 0.373, 3.996], [5.357, 0.156, 6.57], [5.281, 10.466, 9.332], [4.929, 0.407, 0.274], [9.211, 8.293, 2.345], [6.718, 2.521, 3.783], [9.597, 3.274, 3.508], [5.483, 3.133, 6.508], [1.003, 11.377, 2.908], [9.201, 2.751, 10.183], [11.46, 6.469, 1.923], [10.014, 4.213, 6.224], [8.382, 9.696, 9.232], [2.354, 7.853, 5.612], [10.089, 10.622, 4.308], [7.705, 4.265, 8.129]]}}, "run_times": ["melt and quench on the learned potential PET-MAD-S 1.6 (with VASP's single points, to correct its pressure), 6 runs (101 to 102 atoms): 7,826 to 13,960 s each on 4 vCPUs (AMD EPYC).", "r²SCAN+rVV10 relaxation in VASP, 6 runs (101 to 102 atoms): 372 to 1,907 s each on 16 vCPUs (AMD EPYC).", "r²SCAN response to a field in VASP, 4 runs (101 to 102 atoms): 1,896 to 2,676 s each on 16 vCPUs (AMD EPYC).", "r²SCAN response to a field in VASP (again, by damped steps, as the Born charges had missed their sum rule) (101 atoms): 2,874 s on 16 vCPUs (AMD EPYC).", "r²SCAN+rVV10 force constants in VASP, 4 runs (101 to 102 atoms): 452 to 843 s each on 16 vCPUs (AMD EPYC, Intel Xeon).", "r²SCAN+rVV10 elastic constants in VASP, 6 runs (101 to 102 atoms): 938 to 1,898 s each on 16 vCPUs (AMD EPYC, Intel Xeon).", "HSE06 levels in VASP, 4 runs (101 to 102 atoms): 198 to 318 s each on 16 vCPUs (AMD EPYC).", "r²SCAN optical spectrum in VASP, 4 runs (101 to 102 atoms): 793 to 1,054 s each on 16 vCPUs (AMD EPYC)."]}